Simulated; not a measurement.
{"formula": "Cu6Al", "space_group": "R-3", "property": "relaxed structure and formation energy", "method": {"name": "r²SCAN", "program": "dft", "known_error": "On alloys and other crystals with few anions or none in our tests, it missed measured formation enthalpies by 0.05 eV per atom and volumes by 1.5% on average. Its competing phases and elements may have used any of our builds. Put on one zero, their energies agreed within 0.13 meV per atom in nine of ten, but about one magnetic run in fifty ended in another state."}, "notes": ["A learned potential took the relaxation's first steps, and DFT finished it. No distortion of lower symmetry was looked for, except any that an order of spins or orbitals brings, so the crystal may be unstable against one.", "The hull is built from a list of measured and predicted phases of these elements, in the same method. Most of those were relaxed by a learned potential and then loosely by DFT, which in a few left the potential's cell as it was.", "In our tests the cohesive energies of 22 transition metals missed by 0.4 eV per atom on average, and a compound carries its elements' errors in proportion.", "The states at the Fermi level are averaged over about 0.1 eV.", "The formation energy is relative to fcc Cu and fcc Al.", "Our list of phases has no other structure of this formula, so none was compared."], "structure": {"cell": {"a": 10.684, "c": 2.529}, "sites": [["Cu", "18f", 0.0505, 0.241, 0.6392], ["Al", "3a", 0, 0, 0]], "relaxed_in": "r²SCAN", "before_relaxation": {"source": "a calculated one from the Alexandria database", "space_group": "R-3", "cell": {"a": 10.809, "c": 2.569}, "sites": [["Cu", "18f", 0.0503, 0.2405, 0.6416], ["Al", "3a", 0, 0, 0]]}}, "values": {"formation_energy_eV_per_atom": -0.044, "energy_above_hull_meV_per_atom": 73, "cohesive_energy_eV_per_atom": 3.9, "band_gap_eV": 0.0, "states_at_fermi_level_per_eV_per_atom": 0.32, "unenhanced_sommerfeld_coefficient_mJ_per_K2_per_mol_of_atoms": 0.74, "density_g_per_cm3": 8.14, "volume_Å3_per_atom": 11.9, "magnetic_order": "none", "dimensions_of_bonding": 3, "is_polar": false, "nearest_neighbours_Å": {"Cu–Cu": 2.45, "Cu–Al": 2.52}, "neighbours": {"Cu": "10 Cu at 2.45 to 2.87 Å and 2 Al at 2.52 and 2.85 Å", "Al": "12 Cu (6 at 2.52 and 6 at 2.85 Å) and 2 Al at 2.53 Å"}, "lowest_mixture_of_other_formulas": [{"formula": "Cu5Al", "space_group": "P-62m", "share_of_atoms": 0.857, "formation_energy_eV_per_atom": -0.137, "structure_is_from": "Alexandria"}, {"formula": "Cu", "share_of_atoms": 0.143}], "energy_above_that_mixture_meV_per_atom": 73}, "notes_on_the_results": {"notes": ["No lower state came from starting with parallel spins."]}, "run_times": {"relaxation_and_ground_state": ["The learned potential PET-MAD, first guess at the structure, which DFT may not use (7 atoms): 26 s on 4 vCPUs (AMD EPYC).", "r²SCAN single point, 4 runs (7 atoms): from 7 s (135 k-points, spin-polarised) to 42 s (1,280 k-points) on 4 vCPUs, summing to 70 s.", "r²SCAN single point (7 atoms, 448 k-points, spin-polarised, light settings): 2 s on one H100 GPU.", "r²SCAN relaxation (7 atoms, 540 k-points, 5 steps): 19 s on 4 vCPUs (Intel Xeon 6975P-C).", "r²SCAN relaxation (7 atoms, 1,280 k-points, 4 steps): 17 s on 16 vCPUs (Intel Xeon Platinum 8375C).", "r²SCAN single point with band energies (7 atoms, 640 k-points, bands at 478 k-points): 21 s on 4 vCPUs (AMD EPYC 9R45).", "Together these used 14 vCPU-minutes and 2 s of an H100."]}}